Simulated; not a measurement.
{"formula": "Zn2SnSiP4", "space_group": "I-4", "property": "effective masses", "method": {"name": "r²SCAN without spin–orbit coupling or phonons, as the bare bands' conductivity masses, averaged over each edge's carriers at 300 K", "program": "The DFT code and BoltzTraP2 26.3.1", "known_error": "In our tests against HSE06 with spin–orbit coupling, r²SCAN's mean masses were 8% off for the electrons of 12 semiconductors and 13% off for the holes of nine, which were mostly too light."}, "notes": ["A carrier's mass is the harmonic mean over directions.", "The distance to the next band is the least at one k-point, among the states within 0.1 eV of the edge.", "Spin–orbit coupling on its heavy atoms can change the masses markedly.", "Spin–orbit coupling splits a degenerate valence top, and can make the holes' density-of-states mass lighter.", "Coordinates of k are in the reciprocal axes of the conventional cell.", "The remaining notes are on the crystal's structure and ground state.", "The gap in r²SCAN is typically 20 to 30% too narrow, by our tests."], "values": {"electron_mass_mₑ": 0.49, "electron_masses_by_direction_mₑ": {"in the ab plane": 0.56, "along c": 0.39}, "electron_density_of_states_mass_mₑ": 0.45, "effective_density_of_conduction_states_at_300_K_per_cm3": 7.6e+18, "conduction_bottom_at": "zone-boundary point k = (0, 0, 1)", "distance_to_the_next_conduction_band_eV": 0.22, "hole_mass_mₑ": 0.45, "hole_masses_by_direction_mₑ": {"in the ab plane": 0.46, "along c": 0.45}, "hole_density_of_states_mass_mₑ": 1.1, "effective_density_of_valence_states_at_300_K_per_cm3": 3.1e+19, "valence_top_at": "Γ", "distance_to_the_next_valence_band_eV": 0.0}, "structure": {"cell": {"a": 5.512, "c": 10.902}, "sites": [["Zn", "2a", 0, 0, 0], ["Zn", "2c", 0, 0.5, 0.25], ["Sn", "2b", 0, 0, 0.5], ["Si", "2d", 0, 0.5, 0.75], ["P", "8g", 0.2284, 0.2482, 0.8667]], "relaxed_in": "r²SCAN", "starting_structure": "a calculated one from the Open Quantum Materials Database"}, "ground_state": {"method": "r²SCAN", "program": "dft", "energy_above_hull_meV_per_atom": 9, "magnetic_order": "none"}, "notes_on_the_results": {"notes": ["Two bands meet at the valence top."]}, "run_times": {"this_property": ["r²SCAN single point with band energies, 2 runs (8 atoms, 4×4×4 k-mesh): 14 s (bands at 67 k-points) and 20 s (bands at 106 k-points) on 4 vCPUs (Intel Xeon).", "r²SCAN single point with band energies, 4 runs (8 atoms, 4×4×4 k-mesh): from 9 s (bands at 257 k-points) to 12 s (bands at 320 k-points) on 16 vCPUs (AMD EPYC), summing to 41 s.", "BoltzTraP2, band interpolation and Boltzmann transport (8 atoms, 6 bands, 688 irreducible k-points): 34 s on 4 vCPUs (Intel Xeon).", "Together these used 15 vCPU-minutes."]}}